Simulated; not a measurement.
{"title": "the dangling bond of (*Ge)₃Ge• taking F from CF₄, on Ge(111), with one H on each top Ge atom", "sort": "a dangling bond's halogenation", "process": "chemical etching, by neutral molecules or atoms in a vacuum, with no ions, light or solvent", "equation": "(*Ge)₃Ge• + CF₄(g) → (*Ge)₃GeF + CF₃(g)", "notation": "A star marks an atom that is bound to the rest of the solid, a dot a dangling bond, and (g) one molecule or atom in the gas.", "surface": "Ge(111), with one H on each top Ge atom. On the reacting Ge atom, H was taken off, which leaves a dangling bond.", "molecules": ["CF₄, carbon tetrafluoride"], "series": [{"series": "A dangling bond takes a halogen from a molecule (the surface: Ge(111), with one H on each top Ge atom; the site: 1; the atom's end groups: none; the atom's bonds to the solid: 3)", "what_changes": "the etchant", "here": "CF₄"}, {"series": "A dangling bond takes a halogen from a molecule (the etchant: CF₄; the atom's end groups: none; the atom's bonds to the solid: 3)", "what_changes": "the surface and its site", "here": "Ge(111), with one H on each top Ge atom; site 1; (*Ge)₃Ge"}], "method": {"slab": "The slab was cut from the bulk crystal, with 3 bilayers and an H-capped back. The lowest bilayer and its H are held. For this record DFT relaxed all but the 27 held atoms of the slab's 71 (Ge₅₄H₁₇), in a periodic cell of 12.00 by 12.00 Å at 120° (1.25 nm²) that is 27.5 Å high. The cell's sides and the held atoms' places were set beforehand, with our DFT code, another plane-wave PAW code.", "dft": "Plane-wave PAW DFT in VASP 6.6.1, with a cutoff of 500 eV, a 2×2 mesh of k-points shifted from Γ by 0.5 and 0.5 of a step, Gaussian smearing of 0.01 eV and a dipole correction. Each gas is one molecule in a box, at the same cutoff. The PAW datasets are VASP's C_GW_new, F_GW_new, Ge_GW, Ge_d and H_GW, whose projectors are applied in real space on slabs. Of an element's two, the one with the d shell as valence is for its atoms in the bonds that the search named, those that leave, those bound to N, O or F before the step, and a gas's. Structures were converged on r²SCAN+rVV10's own forces, to 0.045 eV/Å unless a doubt says otherwise, by our optimiser, in which a learned potential only chooses the next point. Each energy is then a single point from a fresh start, with its total moment held at a whole number. Where a closed shell on a slab had orbitals that polarise easily, or a narrow gap, a start with opposed moments was tried too, and a triplet if that won, if the gap was narrow or, in r²SCAN+rVV10, if one atom had filled and empty levels close together. A molecule with a small gap was tried at other total moments. Other methods began from r²SCAN+rVV10's moments, and on a slab kept an open shell's total. The lowest state is given, and that search can miss a lower one. The values in HSE06-D3(BJ), rev-vdW-DF2 and RPBE are such single points on r²SCAN+rVV10's structures, and not those methods' own minima or saddles. RPBE has no dispersion term, so can put a state that dispersion binds, as it does a large adsorbed molecule, far too high. Short launches in RPBE start each run, seed its spins, and print the charges of r²SCAN+rVV10's orbitals, which they then hold still. Their energies and forces, of which VASP can warn, aren't used. HSE06's exact exchange is on VASP's coarser grid (PRECFOCK = Fast), which by an estimate puts about 1% of such cases off by 0.02 to 0.05 eV, or over 10% of a small value.", "search": "Paths were searched with the potential PET-MAD (PET-MAD-S 1.6, learned from r²SCAN without spin), with D3(BJ) added. From 1 choice of reacting atoms it relaxed 107 poses with the bonds half made, tried to climb from 13 of them to saddles, and drove the bonds from 10 other starts, and found 9 paths, repeats included. 2 of the lowest paths were then tried in DFT. The record gives one that runs downhill from the gas if there is one, and otherwise the lowest, preferring those without side reactions. Each saddle has a negative curvature in DFT, and was followed down on both sides. A lower path, or another reaction altogether, may exist. Any barrier between the gas and the path's start wasn't searched for in DFT. Beside those counts, a second search from 30 new starts, with another learned potential, offered DFT one further path. The path that is given came from it. The lowest product was also sought by a second search, from new starts.", "clusters": "A value “on a cluster” is the slab's in HSE06-D3(BJ), plus the named method's less HSE06-D3(BJ)'s on CH9F4Ge4, which is cut from each structure around the reacting atoms, with H on its 9 cut bonds. A gas is its own cluster. Those runs are PySCF's, all-electron and scalar-relativistic (X2C), with density fitting and no counterpoise correction. The functionals are in x2c-TZVPPall with added diffuse functions, and the VV10 and rVV10 terms are evaluated on densities that were converged without them. Whatever the cluster leaves out, such as most of a molecule's binding by dispersion, stays the hybrid's. As a test of the cut, the change from r²SCAN+rVV10 to HSE06-D3(BJ) in the barrier differs by 0.03 eV between cluster and slab, or 2% of that value. In six steps of deposition, ωB97M-V's values on a cluster lay a mean 0.07 eV (6%) from its values on the whole slab in our DFT code, mostly binding more, and 0.19 eV (25%) for one adsorption.", "zero_point_terms": "They are harmonic, from the vibrations of 9 atoms at and around the reacting bonds, with all the others held. DFT's are from central differences of 0.03 Å, which soften the turning of an X–H, so that a free H₂'s or HF's reads up to about 200i cm⁻¹. "}, "known_errors": ["For five abstractions of H from silanes and germane by H or Br atoms in the gas, whose measured activation energies are 0.03 to 0.22 eV, r²SCAN+rVV10 and HSE06-D3(BJ) gave no barrier, and CCSD(T) on r²SCAN+rVV10's paths was 67% too low, so all missed our mark. These checks, and any counts of repeated searches, are from calculations in our DFT code, another code. The quickest 26 of 28 steps that were searched afresh in both codes had the same sort of outcome, though in one a search found only a part of the path. Their r²SCAN+rVV10 barriers and other energies differed by a mean 0.018 eV (under 2%), and by at most 0.05 eV but for two reaction energies (0.13 and 0.28 eV), whose searches probably found different products. The other 2 weren't compared.", "In a random 44 steps with a whole barrier, a harder search from another seed moved that by a mean 0.04 eV (3%), and lowered no highest saddle by over 0.05 eV, but in two it found only a barrier 0.3 or 0.5 eV (5 or 48%) higher. Of eight with a partial or stray path, it lowered one by 1.05 eV (75% of those barriers' mean). Of 11 with no barrier, it gave a saddle in one. ", "Energies are electronic ones, extrapolated to no smearing, with no zero-point, thermal or entropy terms and no spin–orbit coupling. They hold for this slab and coverage, and the slab's size wasn't varied for this case."], "doubts": ["Semilocal DFT spreads an unpaired electron too widely, which usually lowers a radical's barriers, and can remove them."], "reacting_bonds": {"mechanism_searched": "The reacting Ge atom takes F from the molecule, whose rest leaves as a radical.", "site_and_mechanism": "directly", "bonds_to_form": ["Ge46–F73"], "bonds_to_break": ["F73–C72"]}, "outcome": "One saddle was found on the path.", "values": [{"quantity": "barrier", "definition": "The energy of the saddle less that of the adsorbed complex. The path itself starts 0.04 eV above the latter, and no barrier between those two was calculated.", "eV": {"r²SCAN+rVV10": 1.49, "HSE06-D3(BJ)": 1.75, "rev-vdW-DF2": 1.25, "RPBE": 1.23, "ωB97M-V on a cluster": 1.94}, "agreement": "The slab's 3 methods with dispersion span 0.50 eV, or 34% of r²SCAN+rVV10's value.", "zero_point_term_to_add_eV": {"r²SCAN+rVV10": -0.08}}, {"quantity": "saddle's energy from the gas", "definition": "The energy of the saddle less that of the reactants apart. It's negative where the saddle lies below the gas's level.", "eV": {"r²SCAN+rVV10": 1.34, "HSE06-D3(BJ)": 1.62, "rev-vdW-DF2": 1.12, "RPBE": 1.34, "ωB97M-V on a cluster": 1.81}, "agreement": "The slab's 3 methods with dispersion agree on the sign, and span 0.50 eV, or 37% of r²SCAN+rVV10's value. RPBE, without dispersion, has the same sign as r²SCAN+rVV10.", "zero_point_term_to_add_eV": {"r²SCAN+rVV10": -0.07}}, {"quantity": "reverse barrier", "definition": "The energy of the saddle less that of the path's end.", "eV": {"r²SCAN+rVV10": 0.91, "HSE06-D3(BJ)": 1.02, "rev-vdW-DF2": 0.6, "RPBE": 0.6, "ωB97M-V on a cluster": 1.18}, "agreement": "The slab's 3 methods with dispersion span 0.42 eV, or 46% of r²SCAN+rVV10's value.", "zero_point_term_to_add_eV": {"r²SCAN+rVV10": -0.02}}, {"quantity": "largest rise", "definition": "Each method's own largest rise from one state to a later one, between the reactants and the products, among the states that it calculated. In r²SCAN+rVV10 it's from the adsorbed complex to the saddle.", "eV": {"r²SCAN+rVV10": 1.49, "HSE06-D3(BJ)": 1.75, "rev-vdW-DF2": 1.25, "RPBE": 1.34, "ωB97M-V on a cluster": 1.94}, "agreement": "The slab's 3 methods with dispersion span 0.50 eV, or 34% of r²SCAN+rVV10's value.", "zero_point_term_to_add_eV": {"r²SCAN+rVV10": -0.08}}, {"quantity": "adsorption energy", "definition": "The energy of the adsorbed complex less that of the reactants apart. It's negative where the gas binds, before it reacts. Only places near the reacting sites were searched.", "eV": {"r²SCAN+rVV10": -0.16, "HSE06-D3(BJ)": -0.13, "rev-vdW-DF2": -0.13, "RPBE": 0.11, "ωB97M-V on a cluster": -0.13}, "agreement": "The slab's 3 methods with dispersion agree on the sign, and span 0.03 eV, or 19% of r²SCAN+rVV10's value. RPBE, without dispersion, has the opposite sign to r²SCAN+rVV10.", "zero_point_term_to_add_eV": {"r²SCAN+rVV10": 0.01}}, {"quantity": "reaction energy", "definition": "The energy of the products apart less that of the reactants apart. It's negative where the step releases energy. The surface after was relaxed from this path's end, and may not be in its lowest form.", "eV": {"r²SCAN+rVV10": 0.64, "HSE06-D3(BJ)": 0.74, "rev-vdW-DF2": 0.7, "RPBE": 0.62, "ωB97M-V on a cluster": 0.79}, "agreement": "The slab's 3 methods with dispersion agree on the sign, and span 0.10 eV, or 16% of r²SCAN+rVV10's value. RPBE, without dispersion, has the same sign as r²SCAN+rVV10.", "zero_point_term_to_add_eV": {"r²SCAN+rVV10": -0.07}}, {"quantity": "reaction energy before anything leaves", "definition": "The energy of the path's end less that of the reactants apart.", "eV": {"r²SCAN+rVV10": 0.43, "HSE06-D3(BJ)": 0.59, "rev-vdW-DF2": 0.52, "RPBE": 0.74, "ωB97M-V on a cluster": 0.63}, "agreement": "The slab's 3 methods with dispersion agree on the sign, and span 0.16 eV, or 37% of r²SCAN+rVV10's value. RPBE, without dispersion, has the same sign as r²SCAN+rVV10.", "zero_point_term_to_add_eV": {"r²SCAN+rVV10": -0.06}}, {"quantity": "desorption energy of what leaves", "definition": "The energy of the products apart less that of the path's end. It includes the surface's relaxation afterwards, and no barrier to it was searched for.", "eV": {"r²SCAN+rVV10": 0.21, "HSE06-D3(BJ)": 0.15, "rev-vdW-DF2": 0.18, "RPBE": -0.12, "ωB97M-V on a cluster": 0.16}, "agreement": "The slab's 3 methods with dispersion agree on the sign, and span 0.06 eV, or 29% of r²SCAN+rVV10's value. RPBE, without dispersion, has the opposite sign to r²SCAN+rVV10.", "zero_point_term_to_add_eV": {"r²SCAN+rVV10": -0.01}}], "rate_constants": {"about": "log₁₀ of rates in s⁻¹ over one saddle at one site, by harmonic transition-state theory. Each takes its method's energies, and r²SCAN+rVV10's quantum vibrations of the atoms that the zero-point terms cover, with those under 50 cm⁻¹ raised to that. The spread is that of the methods with dispersion. It isn't the whole error, since tunnelling, other paths, anharmonic motion and the other atoms' entropy are left out. None is given where a barrier is too low for the theory, or from a molecule that the method binds by under 3kT. They haven't been checked against measurements, and aren't rates of growth or etching.", "tables": [{"of": "From the gas over the saddle. It's for a free site and an ideal gas at 1 Torr, and holds while adsorbed molecules mostly desorb again. None is given where they would mostly fill the site.", "rates": [{"celsius": 25, "log10_per_second": {"r²SCAN+rVV10": -19.4, "HSE06-D3(BJ)": -24.1, "rev-vdW-DF2": -15.7, "RPBE": -19.4, "ωB97M-V on a cluster": -27.4}, "spread_in_decades": 11.7}, {"celsius": 250, "log10_per_second": {"r²SCAN+rVV10": -9.5, "HSE06-D3(BJ)": -12.2, "rev-vdW-DF2": -7.4, "RPBE": -9.5, "ωB97M-V on a cluster": -14.1}, "spread_in_decades": 6.7}, {"celsius": 600, "log10_per_second": {"r²SCAN+rVV10": -4.0, "HSE06-D3(BJ)": -5.6, "rev-vdW-DF2": -2.8, "RPBE": -4.0, "ωB97M-V on a cluster": -6.8}, "spread_in_decades": 4.0}]}, {"of": "From the adsorbed complex over the saddle. The molecule can desorb instead, so this doesn't rank gases by how readily they react.", "rates": [{"celsius": 25, "log10_per_second": {"r²SCAN+rVV10": -11.6, "HSE06-D3(BJ)": -15.9, "rev-vdW-DF2": -7.5, "RPBE": null, "ωB97M-V on a cluster": -19.2}, "spread_in_decades": 11.7}, {"celsius": 250, "log10_per_second": {"r²SCAN+rVV10": -1.1, "HSE06-D3(BJ)": null, "rev-vdW-DF2": null, "RPBE": null, "ωB97M-V on a cluster": null}}]}, {"of": "Backwards from the path's end over the saddle. The molecule can desorb instead, so this doesn't rank gases by how readily they react.", "rates": [{"celsius": 25, "log10_per_second": {"r²SCAN+rVV10": -3.1, "HSE06-D3(BJ)": -5.1, "rev-vdW-DF2": 2.1, "RPBE": null, "ωB97M-V on a cluster": -7.8}, "spread_in_decades": 9.9}, {"celsius": 250, "log10_per_second": {"r²SCAN+rVV10": 3.4, "HSE06-D3(BJ)": null, "rev-vdW-DF2": 6.4, "RPBE": null, "ωB97M-V on a cluster": 0.8}}]}]}, "notes": ["A separate search over sites and conformers found no product of this equation alone that lies more than 0.05 eV below this path's."], "states": {"about": "All of these are r²SCAN+rVV10's, unless a key names another method. An atom's number is its place in the cell, and a bonded neighbour is any atom within about 1.3 times the sum of the covalent radii, which at a saddle can be a mere contact. Energies count from the surface before the step, with any arriving gas far away. An imaginary wavenumber is from DFT's curvature along a direction that the optimiser's model gave, so its size is roughly a lower limit. An atom's moment is that within its Voronoi cell. A slab's gap and edges are those of the whole thin slab at its k-points, surface states and underside included, so they aren't the material's own. Those points omit Γ, so they can overstate even the slab's gap, and serve only to compare states. Where a molecule has no bound empty level, its LUMO is a state of its box. The dipole is the whole cell's, and is positive where its positive end is on top. Bader's charges are left out where their basins were doubtful, and on a slab with covalent bonds between like atoms, where their signs can mislead. Hirshfeld's are on another scale, and are usually several times smaller. ", "in_order": [{"state": "the surface before the step", "is": "a minimum", "bonded_neighbours_Å": {"Ge46": "Ge39 2.44, Ge40 2.44, Ge37 2.44"}, "hirshfeld_charges_e": {"Ge46": 0.01}, "moments_muB": {"cell": 1.0, "Ge46": 0.6}, "gap_eV": {"r²SCAN+rVV10": 0.54, "HSE06-D3(BJ)": 0.88}, "band_edges_from_the_vacuum_eV": {"r²SCAN+rVV10": {"highest_filled": -4.71, "lowest_empty": -4.17}, "HSE06-D3(BJ)": {"highest_filled": -4.88, "lowest_empty": -4.0}}, "dipole_e_Å": -0.03}, {"state": "the arriving gas", "is": "a molecule of CF₄", "lengths_Å": {"F73–C72": 1.32}, "bonded_neighbours_Å": {"C72": "F75 1.32, F76 1.32, F73 1.32, F74 1.32", "F73": "C72 1.32"}, "hirshfeld_charges_e": {"C72": 0.36, "F73": -0.09}, "homo_lumo_gap_eV": {"r²SCAN+rVV10": 10.78, "HSE06-D3(BJ)": 11.86}}, {"state": "the adsorbed complex", "is": "a minimum off the path, the lowest that was found with the gas whole, which may lie at another site", "energy_eV": -0.16, "lengths_Å": {"F73–C72": 1.33, "F75–Ge46": 3.63, "F73–Ge46": 3.67}, "bonded_neighbours_Å": {"Ge46": "Ge40 2.44, Ge39 2.44, Ge37 2.44", "C72": "F74 1.32, F76 1.32, F73 1.33, F75 1.33", "F73": "C72 1.33", "F75": "C72 1.33"}, "hirshfeld_charges_e": {"Ge46": 0.0, "C72": 0.36, "F73": -0.07, "F75": -0.07}, "moments_muB": {"cell": 1.0, "Ge46": 0.57}, "gap_eV": {"r²SCAN+rVV10": 0.58, "HSE06-D3(BJ)": 0.92}, "dipole_e_Å": 0.0}, {"state": "the path's start", "is": "a minimum", "energy_eV": -0.11, "lengths_Å": {"Ge46–F73": 3.76, "F73–C72": 1.33}}, {"state": "the saddle", "is": "a saddle", "energy_eV": 1.34, "lengths_Å": {"Ge46–F73": 2.07, "F73–C72": 1.78}, "angles_deg": {"C72–F73–Ge46": 170}, "imaginary_wavenumber_per_cm": 581, "bonded_neighbours_Å": {"Ge46": "F73 2.07, Ge39 2.43, Ge40 2.43, Ge37 2.44", "C72": "F74 1.31, F76 1.31, F75 1.31, F73 1.78", "F73": "C72 1.78, Ge46 2.07"}, "hirshfeld_charges_e": {"Ge46": 0.1, "C72": 0.31, "F73": -0.2}, "moments_muB": {"cell": 1.0, "C72": 0.36, "Ge46": 0.26}, "gap_eV": {"r²SCAN+rVV10": 0.92, "HSE06-D3(BJ)": 1.25}, "dipole_e_Å": -0.01}, {"state": "the path's end", "is": "a minimum", "energy_eV": 0.43, "lengths_Å": {"Ge46–F73": 1.78, "F73–C72": 2.86}, "bonded_neighbours_Å": {"Ge46": "F73 1.78, Ge40 2.44, Ge37 2.44, Ge39 2.44", "C72": "F76 1.32, F74 1.32, F75 1.33", "F73": "Ge46 1.78"}, "hirshfeld_charges_e": {"Ge46": 0.17, "C72": 0.26, "F73": -0.25}, "moments_muB": {"cell": 1.0, "C72": 0.71}, "gap_eV": {"r²SCAN+rVV10": 1.48, "HSE06-D3(BJ)": 1.81}, "dipole_e_Å": -0.27}, {"state": "the surface after the step", "is": "a minimum", "lengths_Å": {"Ge46–F73": 1.77}, "bonded_neighbours_Å": {"Ge46": "F73 1.77, Ge40 2.44, Ge39 2.44, Ge37 2.44", "F73": "Ge46 1.77"}, "hirshfeld_charges_e": {"Ge46": 0.17, "F73": -0.26}, "gap_eV": {"r²SCAN+rVV10": 1.48, "HSE06-D3(BJ)": 1.81}, "band_edges_from_the_vacuum_eV": {"r²SCAN+rVV10": {"highest_filled": -4.99, "lowest_empty": -3.51}, "HSE06-D3(BJ)": {"highest_filled": -5.17, "lowest_empty": -3.36}}, "dipole_e_Å": -0.22}, {"state": "the leaving gas", "is": "a molecule of CF₃", "bonded_neighbours_Å": {"C72": "F76 1.32, F74 1.32, F75 1.32"}, "hirshfeld_charges_e": {"C72": 0.25}, "moments_muB": {"molecule": 1.0, "C72": 0.74}, "homo_lumo_gap_eV": {"r²SCAN+rVV10": 3.85, "HSE06-D3(BJ)": 4.78}}]}, "structures": {"about": "Positions in Å of the reacting groups and the atoms that hold them, with the vacuum along +z. The minima and saddles are r²SCAN+rVV10's. The slab is periodic in its plane, so two bonded atoms may be printed a cell apart.", "the path's start": "Ge37 2.01 8.08 14.08; Ge39 4.00 4.63 14.09; Ge40 5.99 8.08 14.08; Ge46 4.00 6.94 14.89; C72 5.36 4.63 19.19; F73 5.06 5.42 18.17; F74 5.05 5.24 20.33; F75 4.67 3.50 19.09; F76 6.66 4.36 19.18", "the saddle": "Ge37 2.00 8.09 14.07; Ge39 4.01 4.61 14.05; Ge40 6.02 8.08 14.06; Ge46 4.01 6.92 14.81; C72 4.40 6.13 18.55; F73 4.16 6.64 16.86; F74 3.75 6.97 19.32; F75 3.92 4.92 18.64; F76 5.69 6.17 18.78", "the path's end": "Ge37 1.98 8.09 14.05; Ge39 4.00 4.59 14.10; Ge40 6.03 8.10 14.05; Ge46 4.01 6.94 14.75; C72 3.96 4.54 17.99; F73 4.00 6.99 16.53; F74 2.86 5.10 18.47; F75 3.98 3.24 18.25; F76 5.04 5.12 18.47"}, "run_times": ["search for the step's paths with the learned potential PET-MAD and D3(BJ) (76 atoms): 500 s on 16 vCPUs (Intel Xeon).", "starts for a second search with the learned potential PET-MAD and D3(BJ) (76 atoms): 154 s on 8 vCPUs (Intel Xeon).", "searches for saddles and their ends with a learned potential, and not DFT (76 atoms): 13 s on one shared H100.", "single points on a second search's paths with the learned potential PET-MAD and D3(BJ) (76 atoms): 56 s on 4 vCPUs (AMD EPYC).", "search for the lowest product with the learned potential PET-MAD and D3(BJ) (76 atoms): 125 s on 16 vCPUs (AMD EPYC).", "first guesses at the step's saddles with the learned potential PET-MAD and D3(BJ) (76 atoms): 251 s on 16 vCPUs (AMD EPYC).", "relaxations with a learned potential, and not DFT (72 atoms): 6 s on one shared H100.", "checks of the proposed structures with the learned potential PET-MAD and D3(BJ) (76 atoms): 28 s on 8 vCPUs (Intel Xeon).", "single points of a molecule or a capped cluster in HSE06-D3(BJ), ωB97M-V, r²SCAN+rVV10, in a triple-zeta basis, in PySCF, 4 runs (4 to 14 atoms): 41 to 198 s each on 8 vCPUs (AMD EPYC).", "single points of a molecule or a capped cluster in HSE06-D3(BJ), ωB97M-V, r²SCAN+rVV10, in a triple-zeta basis, in PySCF, 3 runs (18 atoms): 401 to 467 s each on 16 vCPUs (AMD EPYC, Intel Xeon)."]}